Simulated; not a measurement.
{"formula": "YSeF", "space_group": "P4/nmm", "property": "band gap under pressure", "method": {"name": "r²SCAN, from cells of slightly less and more volume with the shape and atoms relaxed, at 0 K", "program": "dft", "known_error": "In our tests of r²SCAN on nine mostly stiff crystals without moments, the gap's dE/d ln V was on average 1.0 eV from the measured one and its dE/dP 7 meV per GPa, though a soft crystal's error per GPa can be many times that."}, "notes": ["The remaining notes are on the crystal's structure and ground state.", "The gap in r²SCAN is typically 20 to 30% too narrow, by our tests."], "caution": "The crystal's structure or ground state is in some doubt; see the notes after the results.", "structure": {"origin_choice": 2, "cell": {"a": 3.874, "c": 7.08}, "sites": [["Y", "2c", 0.25, 0.25, 0.2148], ["Se", "2c", 0.25, 0.25, 0.6452], ["F", "2a", 0.75, 0.25, 0]], "relaxed_in": "r²SCAN", "starting_structure": "a calculated one from the Alexandria database"}, "values": {"gap_slope_with_pressure_meV_per_GPa": -28.3, "gap_slope_with_log_volume_eV": 2.79, "least_direct_gap_slope_with_log_volume_eV": 2.79, "hydrostatic_bulk_modulus_GPa": 98.7}, "ground_state": {"method": "r²SCAN", "program": "dft", "energy_above_hull_meV_per_atom": 26, "band_gap_eV": 1.48, "magnetic_order": "none"}, "notes_on_the_results": {"notes": ["With 2% less and more volume (steps of 0.02 in ln V), and the shape and atoms relaxed, the pressure changes by +2.07 and −1.88 GPa, which is a bulk modulus of 98.7 GPa. Each 1% of volume changes a by 0.29% and c by 0.43%.", "The r²SCAN gap changes by −57 meV when squeezed and by +55 meV when stretched, so dE/d ln V is 2.79 eV and dE/dP is −28.3 meV per GPa.", "The gap stays direct, so the least direct gap has nearly the same slope.", "The remaining notes are on the crystal's structure and ground state.", "Another structure of this formula, one from the Materials Project in space group P2_1/m, lies 14 meV per atom below the crystal."]}, "run_times": {"this_property": ["r²SCAN relaxation in a fixed cell, 7 runs (6 atoms, 384 k-points): from 6 s (1 step) to 17 s (4 steps) on 4 vCPUs (Intel Xeon), summing to 67 s.", "r²SCAN single point with band energies, 3 runs (6 atoms, bands at 43 k-points): from 4 s (100 k-points) to 7 s (96 k-points) on 4 vCPUs (Intel Xeon), summing to 18 s.", "Together these used 5.7 vCPU-minutes."]}}